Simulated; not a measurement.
{"formula": "CrThO4(IO3)2", "space_group": "P2_12_12_1", "property": "orbital make-up of the electronic states", "method": {"name": "r²SCAN, with Löwdin's projections of the states", "program": "our DFT code", "known_error": "In our tests on 61 crystals, our DFT code and VASP agreed within 0.05 eV on a centre and 1 point on a share nine times in ten, but another choice of orbitals often changes a share by 10 to 60% of itself, and typically moves a centre by 0.1 eV, or by 0.3 for an early metal's d and 0.7 for a metal's p."}, "notes": ["Our DFT code projects the states on free atoms' orbitals, made orthogonal by Löwdin's method, and our own script averages over energy, so counts and shares are approximate.", "A shell's centre is the mean energy of the middle 80% of its filled states, over all its element's atoms, and its marks are the means around their 10% and 90% points. Its count includes its share of the bonds, so a formally empty shell has one too.", "What a shell has below the lowest energy that is counted, as in the 2s bands of N, O and F, is left out, so its count can be short.", "Energies are from the valence-band top, and states are counted down to −12 eV. A shell may have gaps between its marks, so its centre is a mean and needn't be a level. Weight in a distant band can pull a mark far out, and the centre too.", "The shares of the highest filled and the lowest empty state are means over any states that are degenerate with them. Those within 0.3 eV can differ, since a flatter band nearby can outweigh that state.", "In reality the 5f states of Th are much changed by spin–orbit coupling and by correlation, which are left out, so their figures are only a rough guide.", "The rest of the states lies in shells that aren't named, such as most elements' outer s, or in no orbital, as between the atoms. Most metals' empty p shells aren't projected on, so their neighbours' counts and shares take in part of that weight.", "The d shell of Th is wide enough to take in part of the neighbours' states, so its weight in the filled states can be too high.", "The f shell of Th is empty in the free atom, so its count is mixed in from other states, and its weight in the filled states depends much on the projection.", "These states are calculated without spin–orbit coupling, which would split I 5p, Th 5f and Th 6d.", "The remaining notes are on the crystal's structure and ground state.", "In a chromate or an alkali metal's vanadate, the gap in r²SCAN can be too wide, as four were by 15 to 23% in our tests."], "structure": {"cell": {"a": 7.5, "b": 9.347, "c": 11.989}, "sites": [["Cr", "4a", 0.1906, 0.053, 0.1978], ["Th", "4a", 0.2174, 0.5221, 0.6747], ["I", "4a", 0.1482, 0.7605, 0.9553], ["I", "4a", 0.2178, 0.232, 0.9184], ["O", "4a", 0.0121, 0.6758, 0.5744], ["O", "4a", 0.0062, 0.9757, 0.245], ["O", "4a", 0.068, 0.3515, 0.5517], ["O", "4a", 0.0813, 0.6512, 0.0724], ["O", "4a", 0.1191, 0.634, 0.8407], ["O", "4a", 0.1449, 0.974, 0.7874], ["O", "4a", 0.1579, 0.2251, 0.1835], ["O", "4a", 0.178, 0.3942, 0.9957], ["O", "4a", 0.2171, 0.3095, 0.7808], ["O", "4a", 0.2411, 0.9893, 0.0763]], "relaxed_in": "r²SCAN", "starting_structure": "a calculated one from the Materials Project"}, "values": {"filled_shells": {"Cr 3d": {"electrons_per_atom": 3.9, "centre_eV": -3.58, "lower_mark_eV": -4.4, "upper_mark_eV": -2.6}, "Th 6d": {"electrons_per_atom": 1.3, "centre_eV": -3.6, "lower_mark_eV": -6.5, "upper_mark_eV": -1.3}, "Th 5f": {"electrons_per_atom": 0.6, "centre_eV": -2.25, "lower_mark_eV": -5.3, "upper_mark_eV": -0.7}, "I 5p": {"electrons_per_atom": 2.2, "centre_eV": -5.05, "lower_mark_eV": -6.9, "upper_mark_eV": -2.1}, "O 2p": {"electrons_per_atom": 4.8, "centre_eV": -2.14, "lower_mark_eV": -5.1, "upper_mark_eV": -0.5}}, "shares_within_0.3_eV_of_the_valence_band_top_percent": {"O 2p": 89, "I 5p": 3, "Th 5f": 1, "Cr 3d": 1, "the rest": 6}, "shares_within_0.3_eV_of_the_conduction_band_bottom_percent": {"Cr 3d": 51, "O 2p": 38, "I 5p": 3, "Th 5f": 2, "Th 6d": 2, "the rest": 5}, "shares_of_the_highest_filled_state_percent": {"O 2p": 85, "I 5p": 5, "Cr 3d": 1, "Th 5f": 1, "the rest": 9}, "shares_of_the_lowest_empty_state_percent": {"Cr 3d": 50, "O 2p": 34, "I 5p": 6, "Th 6d": 4, "Th 5f": 2, "the rest": 5}}, "ground_state": {"method": "r²SCAN", "program": "our DFT code", "energy_above_hull_meV_per_atom": 0, "magnetic_order": "none"}, "run_times": {"this_property": ["Our DFT code, r²SCAN single point with density of states (56 atoms, 36 k-points, 240-point k-mesh for the density of states): 10 min on 16 vCPUs (Intel Xeon)."]}}